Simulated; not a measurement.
{"formula": "SrSO4", "space_group": "Pnma", "property": "point defect", "of": {"defect": "interstitial H"}, "method": {"name": "HSE06 supercell at one k-point, with the atoms held where r²SCAN left them after a search in PBEsol, and corrected for its size", "program": "VASP 6.6.1, with our DFT code for the band gap and the permittivities, and pydefect 0.10.1 for the correction"}, "notes": ["Charges from +1 to −1 were calculated, in a supercell of 96 atoms whose images lie 10.8 Å apart. There, at one mean-value k-point, away from Γ, VASP relaxed ten defect structures with PBEsol, and then, with r²SCAN, the best at each charge that the defect held. A relaxation stops, often at its first step in the second functional, once it is predicted to gain under 4 meV more in the first or 8 meV in the second, and that gain is counted. One that runs out of steps may have up to 50 meV left. The size correction (after Kumagai and Oba) uses a static permittivity of 8 to 38 by axis.", "Only its likeliest places were calculated, so a lower one may have been missed. Only the nearest neighbours are listed, so longer bonds may be left out.", "The remaining notes are on the crystal's structure and ground state.", "The gap in r²SCAN is typically 20 to 30% too narrow, by our tests."], "caution": "Some of these results are doubtful; see the notes after them.", "values": {"host_band_gap_eV": 8.09, "stable_charges": [1, -1], "transition_levels": [{"charges": "+1/-1", "above_valence_band_eV": 4.35, "below_conduction_band_eV": 3.74}]}, "structure": {"cell": {"a": 8.361, "b": 5.353, "c": 6.883}, "sites": [["Sr", "4c", 0.1838, 0.25, 0.1572], ["S", "4c", 0.0629, 0.25, 0.6842], ["O", "4c", 0.1952, 0.25, 0.542], ["O", "4c", 0.4057, 0.25, 0.9095], ["O", "8d", 0.0781, 0.0249, 0.8104]], "relaxed_in": "r²SCAN", "starting_structure": "a measured one from the Crystallography Open Database"}, "ground_state": {"method": "r²SCAN", "program": "our DFT code", "energy_above_hull_meV_per_atom": 0, "magnetic_order": "none"}, "notes_on_the_results": {"notes": ["VASP then ran HSE06 on four of the defect's structures and on the perfect cell, with the atoms held. Those are the states that were stable in r²SCAN or might become so, and the hybrid hasn't tested any other charge. The valence-band top is the perfect cell's highest level, moved by r²SCAN's step from its k-point to the true top, and the gap of 8.1 eV is HSE06's by our DFT code.", "As the Fermi level rises through the gap, the defect's charge goes from +1 to −1. (+1/−1) lies 4.35 eV above the valence-band top and 3.74 eV below the conduction-band bottom. It takes more than one electron at once (negative U), and there the charge 0 lies 1.09 eV higher.", "Counting from the valence-band top, the study from r²SCAN's energies, in the same gap, has (+1/−1) at 4.23 eV.", "At a charge of +1, it has 1 O at 1.10 Å. At a charge of −1, it has 1 O at 0.98 Å, and one O atom has moved 1.0 Å towards it.", "In r²SCAN the lowest state at a charge of −1 came from the proton's own structure, and lies 0.97 eV below the best from the other starting structures.", "HSE06 often makes so wide a gap too narrow, by a few tenths of an eV or, in the widest, by over 2 eV, so levels may lie further from one edge or both than is given, and one just inside the true gap may be missed.", "Another form of this crystal is 2 meV per atom lower, so this one may be unstable to a distortion that this supercell can't hold."], "on_the_method": {"known_error": "This sort of defect wasn't checked systematically, but donors' levels deeper than 0.1 eV were 0.3 eV from measured ones on average, and anion vacancies' 0.5 eV."}}, "run_times": {"this_property": ["Our DFT code, r²SCAN single point (24 atoms, 36 k-points): 10 s on 4 vCPUs (AMD EPYC).", "Our DFT code, HSE06 single point with band energies (24 atoms, 24 k-points, bands at 3 k-points): 70 s on 16 vCPUs (AMD EPYC).", "Our DFT code, r²SCAN single point with band energies (24 atoms, 90 k-points, bands at 4 k-points): 19 s on 4 vCPUs (AMD EPYC).", "Our DFT code, r²SCAN DFPT Γ-point phonons, permittivity and Born charges with their ground state (24 atoms, 36 k-points, further k-points of its own for the field's response): 47 s on 16 vCPUs (AMD EPYC).", "pydefect, finite-size charge corrections, 14 runs: 2 to 3 s each on 4 vCPUs (AMD EPYC), summing to 36 s.", "Its runs, timed or not, include those on the perfect crystal, and the semilocal search for the defect's structures."]}}